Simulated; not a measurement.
{"formula": "YScHf2N4", "space_group": "Imma", "property": "plasma frequency and Fermi velocity", "method": {"name": "r²SCAN", "program": "The DFT code and BoltzTraP2 26.3.1", "known_error": "In our tests on 28 metals, its plasma frequencies missed the measured ones by 13% in the median and were mostly too high, most of all in the magnets Fe and FeSn, at 1.7 and 2.6 times the measured."}, "caution": "Some of these results are doubtful; see the notes after them.", "structure": {"cell": {"a": 6.496, "b": 6.529, "c": 9.21}, "sites": [["Y", "4c", 0.25, 0.25, 0.25], ["Sc", "4a", 0, 0, 0], ["Hf", "4b", 0, 0, 0.5], ["Hf", "4d", 0.25, 0.25, 0.75], ["N", "8h", 0, 0.0155, 0.7472], ["N", "8i", 0.245, 0.25, 0.5075]], "relaxed_in": "r²SCAN", "starting_structure": "a calculated one from the Alexandria database"}, "values": {"plasma_frequency_eV": null, "rms_fermi_velocity_1e5_m_per_s": null, "resistivity_times_mean_free_path_1e-16_ohm_m2": null}, "ground_state": {"method": "r²SCAN", "program": "dft", "energy_above_hull_meV_per_atom": 26, "magnetic_order": "none"}, "notes_on_the_results": {"notes": ["The sums over the Fermi surface are at 300 K, without spin–orbit coupling. The plasma frequency is Drude's, unscreened. All electrons are taken to have one mean free path λ, which isn't calculated. Correlations that make electrons heavier are left out. The figures below failed a check, so they are only a guide, and aren't given as values.", "The plasma frequency is 5.98 eV along b, 5.88 along c and 5.76 along a, with a root mean square of 5.87. The root-mean-square velocity is 8.76 × 10⁵ m/s. On their own k-mesh, these sums have 0.21 states per eV and atom at the Fermi level.", "The resistivity times λ is 12.7 × 10⁻¹⁶ Ω m² along b, 13.0 along c and 13.4 along a, with a harmonic mean of 13.0.", "These figures fail our check of the slopes at some points, where the interpolated ones are about 6% too shallow."]}, "run_times": {"this_property": ["r²SCAN single point with band energies, 19 runs (16 atoms, 6×6×6 k-mesh): from 12 s (bands at 64 k-points) to 68 s (bands at 1,166 k-points) on 16 vCPUs, summing to 12 min.", "BoltzTraP2, band interpolation and Boltzmann transport, 4 runs (16 atoms): from 11 s (4 bands, 64 irreducible k-points) to 16 s (5 bands, 1,166 irreducible k-points) on 4 vCPUs (AMD EPYC), summing to 53 s.", "BoltzTraP2, band interpolation and Boltzmann transport, 2 runs (16 atoms, 5 bands): 38 s (3,375 irreducible k-points) and 4.7 min (9,261 irreducible k-points) on 32 vCPUs (AMD EPYC).", "Together these used 6.1 vCPU-hours."]}}